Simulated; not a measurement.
{"series": "Cr between the atoms in different crystals, at a charge of 0, as a scatterer of heat", "what_changes": "the host, in order of its own conductivity", "about": "These values are gathered from the members' own records, and the series may have further members that aren't given here. A pair of members is compared in the methods that have both. The methods disagree on it if two put it in opposite orders, each by more than any stated margin, and it's otherwise too close to tell if one is within that margin. Signs are counted likewise. A percentage is null where the mean size is within the margin. Agreement between methods doesn't show that they're right.", "quantities": [{"quantity": "the thermal resistivity that 1e20 defects per cm³ add at 300 K, in m K/kW", "methods_and_checks": ["Each value is from VASP's force constants in that method, our T-matrix for one defect, and phono3py's Boltzmann equation, with our own sum over the three lowest branches. HSE06 and PBEsol take part of their force constants from r²SCAN, so the three aren't independent. Scattering by free carriers is left out, and for dopants that give them the measured added resistivity is typically four times r²SCAN's. For other impurities r²SCAN's is typically off by a factor of 1.6, either way. Both missed our pass mark of 1.5. Defects nearly always lower the conductivity, so the tally of signs says little here."], "members": [{"member": "BP", "r²SCAN": 3.93, "HSE06": 3.8, "PBEsol": 3.74}, {"member": "cubic BN", "note": "It's rough in r²SCAN and PBEsol, for a reason that its own record gives.", "r²SCAN": 5.69, "PBEsol": 4.75}, {"member": "BAs", "r²SCAN": 8.55, "HSE06": 8.03, "PBEsol": 8.22}, {"member": "diamond", "note": "It's rough in PBEsol, for a reason that its own record gives.", "PBEsol": 3.78}], "agreement": {"all methods": {"on_each_member's_sign": {"agree": 3, "disagree": 0}, "on_each_pair's_order": {"agree": 3, "disagree": 0}}, "r²SCAN against PBEsol": {"on_each_member's_sign": {"agree": 3, "disagree": 0}, "on_each_pair's_order": {"agree": 3, "disagree": 0}, "mean_difference": 0.487, "mean_absolute_difference_as_percent_of_the_mean_size": 8.7, "mean_absolute_difference_in_changes_between_members_as_percent_of_their_mean_size": 16.7}, "HSE06 against PBEsol": {"on_each_member's_sign": {"agree": 2, "disagree": 0}, "on_each_pair's_order": {"agree": 1, "disagree": 0}, "mean_difference": -0.065, "mean_absolute_difference_as_percent_of_the_mean_size": 2.1, "mean_absolute_difference_in_changes_between_members_as_percent_of_their_mean_size": 5.6}}}, {"quantity": "the fall in the conductivity, as a mean over directions, at 300 K with 1e20 defects per cm³, in per cent", "methods_and_checks": ["Each value is from VASP's force constants in that method, our T-matrix for one defect, and phono3py's Boltzmann equation, with our own sum over the three lowest branches. HSE06 and PBEsol take part of their force constants from r²SCAN, so the three aren't independent. Scattering by free carriers is left out, and for dopants that give them the measured added resistivity is typically four times r²SCAN's. For other impurities r²SCAN's is typically off by a factor of 1.6, either way. Both missed our pass mark of 1.5. Defects nearly always lower the conductivity, so the tally of signs says little here."], "members": [{"member": "BP", "r²SCAN": 63.9, "HSE06": 66.1, "PBEsol": 64.0}, {"member": "cubic BN", "note": "It's rough in r²SCAN and PBEsol, for a reason that its own record gives.", "r²SCAN": 81.8, "PBEsol": 80.0}, {"member": "BAs", "r²SCAN": 92.5, "HSE06": 92.8, "PBEsol": 91.1}, {"member": "diamond", "note": "It's rough in PBEsol, for a reason that its own record gives.", "PBEsol": 89.4}], "agreement": {"margin": 1.0, "all methods": {"on_each_member's_sign": {"agree": 3, "disagree": 0}, "on_each_pair's_order": {"agree": 3, "disagree": 0}}, "r²SCAN against PBEsol": {"on_each_member's_sign": {"agree": 3, "disagree": 0}, "on_each_pair's_order": {"agree": 3, "disagree": 0}, "mean_difference": 1.03, "mean_absolute_difference_as_percent_of_the_mean_size": 1.4, "mean_absolute_difference_in_changes_between_members_as_percent_of_their_mean_size": 7.0}, "HSE06 against PBEsol": {"on_each_member's_sign": {"agree": 2, "disagree": 0}, "on_each_pair's_order": {"agree": 1, "disagree": 0}, "mean_difference": 1.9, "mean_absolute_difference_as_percent_of_the_mean_size": 2.5, "mean_absolute_difference_in_changes_between_members_as_percent_of_their_mean_size": 1.5}}}]}